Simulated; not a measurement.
{"formula": "Ag2TeSe", "space_group": "P1", "property": "relaxed structure and formation energy", "method": {"name": "r²SCAN+rVV10", "program": "dft"}, "notes": ["DFT took every step of the relaxation. No distortion of lower symmetry was looked for, except any that an order of spins or orbitals brings, so the crystal may be unstable against one.", "The values with spin–orbit coupling rest on a further run, with no atom moved. All the others leave it out.", "The hull is built from a list of measured and predicted phases of these elements, in the same method. Most of those were relaxed by a learned potential and then loosely by DFT, which in a few left the potential's cell as it was.", "In our tests the cohesive energies of 22 transition metals missed by 0.4 eV per atom on average, and a compound carries its elements' errors in proportion.", "The states at the Fermi level are averaged over about 0.1 eV.", "A label such as Ag1 counts that element's sites, in the structure's order.", "The formation energy is relative to fcc Ag, trigonal Te and trigonal Se."], "caution": "Some of these results are doubtful; see the notes after them.", "values": {"formation_energy_eV_per_atom": 0.003, "energy_above_hull_meV_per_atom": 96, "cohesive_energy_eV_per_atom": 2.88, "band_gap_eV": 0.0, "states_at_fermi_level_per_eV_per_atom": 0.53, "unenhanced_sommerfeld_coefficient_mJ_per_K2_per_mol_of_atoms": 1.24, "density_g_per_cm3": 6.74, "volume_Å3_per_atom": 25.99, "magnetic_order": "none", "formation_energy_with_spin_orbit_eV_per_atom": 0.004, "band_gap_with_spin_orbit_eV": 0.0, "states_at_fermi_level_with_spin_orbit_per_eV_per_atom": 0.53, "dimensions_of_bonding": 3, "is_polar": true, "nearest_neighbours_Å": {"Ag–Se": 2.6, "Ag–Te": 2.76}, "neighbours": {"Ag1": "2 Se at 2.65 and 2.67 Å, 2 Te at 2.77 and 2.79 Å and 2 Ag at 2.87 and 3.11 Å [AgSe₂Te₂, with angles of 90 to 144°]", "Ag2": "2 Se at 2.62 and 2.64 Å, 2 Te at 2.78 and 2.80 Å and 1 Ag at 2.95 Å [AgSe₂Te₂, with angles of 93 to 139°]", "Ag3": "3 Se (1 at 2.61 and 2 at 2.63 Å), 1 Te at 2.80 Å and 2 Ag at 2.95 and 3.11 Å [AgSe₃Te, with angles of 94 to 126°]", "Ag4": "3 Se (1 at 2.60, 1 at 2.62 and 1 at 2.63 Å), 1 Te at 2.76 Å and 1 Ag at 2.87 Å [AgSe₃Te, with angles of 94 to 129°]", "Te1 and Te2": "3 Ag at 2.76 to 2.80 Å and 1 Te at 2.77 Å", "Se1 and Se2": "5 Ag at 2.60 to 2.67 Å"}, "lowest_mixture_of_other_formulas": [{"formula": "Ag2Se", "space_group": "P2_12_12_1", "share_of_atoms": 0.75, "formation_energy_eV_per_atom": -0.125, "structure_is_from": "the Materials Project"}, {"formula": "Te", "share_of_atoms": 0.25}], "energy_above_that_mixture_meV_per_atom": 96, "lower_form_from_a_second_start": {"space_group": "P1", "cell": {"a": 4.516, "b": 5.937, "c": 7.398, "alpha": 86.91, "beta": 84.8, "gamma": 86.69}, "sites": [["Ag", "1a", 0, 0, 0], ["Ag", "1a", 0.0506, 0.4825, 0.5425], ["Ag", "1a", 0.3646, 1.0621, 0.5752], ["Ag", "1a", 0.7737, 0.5473, 0.9346], ["Te", "1a", 0.4731, 0.9034, 0.2197], ["Te", "1a", 0.6193, 0.4467, 0.3089], ["Se", "1a", 0.2984, 0.3488, 0.8445], ["Se", "1a", 0.858, 0.874, 0.6733]]}}, "structure": {"cell": {"a": 4.401, "b": 6.535, "c": 7.267, "alpha": 87.1, "beta": 86.06, "gamma": 86.86}, "sites": [["Ag", "1a", 0, 0, 0], ["Ag", "1a", 0.0726, 0.526, 0.5127], ["Ag", "1a", 0.285, 0.9259, 0.6045], ["Ag", "1a", 0.7543, 0.4078, 0.9189], ["Te", "1a", 0.4829, 0.9357, 0.2294], ["Te", "1a", 0.5969, 0.5152, 0.2773], ["Se", "1a", 0.2787, 0.2716, 0.7747], ["Se", "1a", 0.7836, 0.7714, 0.7485]], "relaxed_in": "r²SCAN+rVV10", "before_relaxation": {"source": "a calculated one from the Alexandria database", "space_group": "P1", "cell": {"a": 4.513, "b": 6.763, "c": 7.244, "alpha": 87.29, "beta": 86.14, "gamma": 86.97}, "sites": [["Ag", "1a", 0, 0, 0], ["Ag", "1a", 0.0845, 0.5238, 0.5034], ["Ag", "1a", 0.3062, 0.9138, 0.6087], ["Ag", "1a", 0.7471, 0.4013, 0.9063], ["Te", "1a", 0.4893, 0.9278, 0.2235], ["Te", "1a", 0.6029, 0.5189, 0.2704], ["Se", "1a", 0.2705, 0.2621, 0.7695], ["Se", "1a", 0.8037, 0.7622, 0.745]]}}, "notes_on_the_results": {"notes": ["Through their 2 Te and 2 Se, Ag1 and Ag2 each share an edge with 1 Ag, and corners with 10 Ag (Ag–Se/Te–Ag 66 to 141°). Through their 1 Te and 3 Se, Ag3 and Ag4 each share an edge with 1 Ag, and corners with 12 Ag (Ag–Se/Te–Ag 66 to 141°).", "Started from a learned potential's guess instead, DFT relaxes the crystal into another form, with space group P1 and 24.62 Å³ per atom, which is 8 meV per atom lower, and which the energy above the hull doesn't count.", "Neighbours in that form: Ag1 has 2 Se at 2.69 and 2.71 Å, 2 Te at 2.82 and 2.83 Å and 3 Ag (1 at 3.01, 1 at 3.37 and 1 at 3.42 Å) [AgSe₂Te₂, with angles of 88 to 141°]. Ag2 has 2 Se at 2.64 and 2.65 Å, 2 Te at 2.74 and 2.97 Å and 2 Ag at 2.81 and 3.09 Å [AgSe₂Te₂, with angles of 93 to 150°]. Ag3 has 3 Se (1 at 2.58, 1 at 2.63 and 1 at 2.67 Å), 1 Ag at 2.81 Å and 2 Te at 2.83 and 3.13 Å. Ag4 has 3 Se (1 at 2.63, 1 at 2.66 and 1 at 2.68 Å), 2 Te at 2.83 and 3.22 Å and 3 Ag (1 at 3.01, 1 at 3.09 and 1 at 3.37 Å). Te1 has 1 Te at 2.81 Å and 4 Ag (1 at 2.82, 2 at 2.83 and 1 at 3.22 Å). Te2 has 4 Ag at 2.74 to 3.13 Å and 1 Te at 2.81 Å. Se1 and Se2 have 5 Ag at 2.58 to 2.71 Å.", "The other values and the later notes are of the crystal, and not of that form.", "Another structure of this formula, one from Alexandria in space group Cm, lies 8 meV per atom above the crystal.", "No lower state came from starting with parallel or opposed spins."], "on_the_method": {"known_error": "On compounds with a large volume per atom in our tests, it missed measured formation enthalpies by 0.06 eV per atom and volumes by 1.7% on average. Its competing phases and elements may have used any of our builds. Put on one zero, their energies agreed within 0.13 meV per atom in nine of ten, but about one magnetic run in fifty ended in another state."}}, "run_times": {"relaxation_and_ground_state": ["The learned potential PET-MAD, first guess at the structure, which DFT may not use (8 atoms): 16 s on 4 vCPUs (AMD EPYC).", "r²SCAN+rVV10 single point, 2 runs (8 atoms, spin-polarised): 34 s (48 k-points) and 34 s (45 k-points) on 4 vCPUs (AMD EPYC).", "r²SCAN+rVV10 single point, 16 runs (8 atoms): from 14 s to 35 s (both of those: 168 k-points, spin-polarised, light settings) on 16 vCPUs, summing to 5.0 min.", "r²SCAN+rVV10 relaxation, 4 runs (8 atoms): from 15 s (64 k-points, 5 steps) to 67 s (192 k-points, 13 steps) on 16 vCPUs, summing to 2.2 min.", "r²SCAN+rVV10 single point with band energies (8 atoms, 216 k-points, bands at 569 k-points): 48 s on 16 vCPUs (Intel Xeon).", "r²SCAN+rVV10 single point with density of states (8 atoms, 96 k-points, 768-point k-mesh for the density of states): 13 s on 16 vCPUs (AMD EPYC).", "r²SCAN+rVV10+SOC single point with density of states (8 atoms, 96 k-points, 768-point k-mesh for the density of states): 86 s on 16 vCPUs (AMD EPYC).", "Together these used 2.7 vCPU-hours."]}}